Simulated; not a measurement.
{"formula": "MoSBr", "space_group": "F-43m", "property": "infrared spectrum", "method": {"name": "r²SCAN, from the harmonic vibrations at Γ and the Born charges", "program": "dft", "known_error": "In our tests of r²SCAN on 200 measured infrared and Raman lines of 41 crystals, half of the frequencies were within 1.6% and nine in ten within 7%, soft ones worst, but no intensity was compared with a measurement."}, "notes": ["By symmetry, the optical modes are 3A1 + 3E, seen in Raman spectra alone; 5T2, seen in both Raman and infrared spectra; and 3T1, seen in neither.", "Only a few kinds of bond are examined in naming a mode's motion, so it may also stretch others.", "The lines are at their harmonic, transverse frequencies. Stability away from Γ wasn't calculated. Intensities are areas, averaged over directions and for a mole of the formula as it's written. A relative one has the largest as 100, and is null where symmetry forbids the line. Only the main shares of the kinetic energy are given."], "structure": {"cell": {"a": 10.027}, "sites": [["Mo", "16e", 0.0976, 0.0976, 0.0976], ["S", "16e", 0.8689, 0.8689, 0.8689], ["Br", "16e", 0.3718, 0.3718, 0.3718]], "relaxed_in": "r²SCAN", "starting_structure": "a calculated one from the Materials Project"}, "values": {"infrared_active_lines": 5, "strongest_line_cm-1": 161, "its_intensity_km_per_mol": 46.4, "total_intensity_km_per_mol": 83.9, "highest_polar_longitudinal_frequency_cm-1": 467, "lines": [{"frequency_cm-1": 109, "symmetry": "T1", "relative_intensity": null, "raman_active": false, "kinetic_energy": "Mo 39%, Br 37%, S 24%", "motion": "turns Mo₄S₄ groups"}, {"frequency_cm-1": 129, "symmetry": "T1", "relative_intensity": null, "raman_active": false, "kinetic_energy": "Br 63%, Mo 20%, S 17%", "motion": "stretches Mo–Br"}, {"frequency_cm-1": 134, "symmetry": "T2", "relative_intensity": 15, "raman_active": true, "kinetic_energy": "Br 82%"}, {"frequency_cm-1": 142, "symmetry": "E", "relative_intensity": null, "raman_active": true, "kinetic_energy": "Br 96%", "motion": "stretches Mo–Br"}, {"frequency_cm-1": 161, "symmetry": "T2", "relative_intensity": 100, "raman_active": true, "kinetic_energy": "Br 77%, Mo 17%", "motion": "stretches Mo–Br"}, {"frequency_cm-1": 178, "symmetry": "A1", "relative_intensity": null, "raman_active": true, "kinetic_energy": "Br 100%"}, {"frequency_cm-1": 209, "symmetry": "E", "relative_intensity": null, "raman_active": true, "kinetic_energy": "Mo 54%, S 42%", "motion": "bends Mo₄S₄ groups"}, {"frequency_cm-1": 237, "symmetry": "T2", "relative_intensity": 52, "raman_active": true, "kinetic_energy": "Mo 84%", "motion": "bends Mo₄S₄ groups"}, {"frequency_cm-1": 272, "symmetry": "A1", "relative_intensity": null, "raman_active": true, "kinetic_energy": "Mo 89%", "motion": "bends Mo₄S₄ groups"}, {"frequency_cm-1": 335, "symmetry": "T2", "relative_intensity": 2, "raman_active": true, "kinetic_energy": "S 85%", "motion": "stretches Mo–S"}, {"frequency_cm-1": 365, "symmetry": "T1", "relative_intensity": null, "raman_active": false, "kinetic_energy": "S 59%, Mo 41%", "motion": "stretches Mo–S antisymmetrically"}, {"frequency_cm-1": 374, "symmetry": "E", "relative_intensity": null, "raman_active": true, "kinetic_energy": "S 56%, Mo 44%", "motion": "stretches Mo–S antisymmetrically"}, {"frequency_cm-1": 446, "symmetry": "A1", "relative_intensity": null, "raman_active": true, "kinetic_energy": "S 89%", "motion": "stretches Mo–S symmetrically"}, {"frequency_cm-1": 466, "symmetry": "T2", "relative_intensity": 12, "raman_active": true, "kinetic_energy": "S 74%, Mo 26%", "motion": "stretches Mo–S"}]}, "ground_state": {"method": "r²SCAN", "program": "dft", "energy_above_hull_meV_per_atom": 0, "magnetic_order": "none"}, "notes_on_the_results": {"notes": ["The Born charges, as means over directions and each element's atoms, are 0.96 for Mo, −0.06 for S and −0.90 for Br. A line's dipole needn't follow from the mean Born charges, since their principal values run from 0.51 to 1.86 for Mo and from −1.25 to −0.20 for Br. A flat surface's strongest phonon polariton, at which the permittivity is −1, lies at 165 cm⁻¹.", "The remaining notes are on the crystal's structure and ground state.", "At its size, the gap in r²SCAN is typically 20 to 40% too narrow, by our tests, and can be under half the real one."]}, "run_times": {"this_property": ["r²SCAN DFPT Γ-point phonons, permittivity and Born charges with their ground state (12 atoms, 5×5×5 k-mesh, further k-points of its own for the field's response): 36 s on 16 vCPUs (AMD EPYC)."]}}